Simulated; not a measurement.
{"formula": "AlAs", "space_group": "F-43m", "property": "a dopant's or impurity's charge states, levels and formation energy", "of": {"defect": "Gd on Al's site"}, "series": ["Guests on Al's site in AlAs (F-43m)", "Gd on Al's site in different crystals"], "results": {"r²SCAN": {"method": {"name": "r²SCAN supercell at one k-point, searched from several starting structures in PBEsol, corrected for its size, and set against HSE06's band edges, with the energies of the states that are stable or nearly so from a larger supercell of 128 atoms, with the 4f electrons of Gd held in the core, as many as Gd³⁺ has", "program": "VASP 6.6.1 for the supercells and the alignment of the band edges, and our DFT code for the host's permittivities, gap in HSE06 and competing phases, with our own scripts for the search, the relaxations and the size correction", "known_error": "As it's run here, against 16 measured levels of s and p elements on a site (12 in Si or Ge), this method was 0.09 eV off on average, or 7% of the gap (34% at worst), where guessing mid-gap is 31% off. That passed our mark. It gave no value for 2 more. The tests of the method as it's run here weren't blind: the calculation, and our rules for which values count, were refined after results on those cases had been seen, though nothing was fitted to them. Any level at which the 4f shell of Gd gains or loses an electron is missing, and so is any charge that needs one. Localised holes have come out as much as 0.8 eV too deep, which for Zn in Ga₂O₃ was 108% of the measured depth. Formation energies were checked only for 8 interstitial 3d metals in Si, and were 0.43 eV (16%) from measured ones on average, and mostly too low.", "formation_energies": "They are VASP's, all raised by 0.03 eV, which is our DFT code's difference from it on single points at a charge of 0, each with its own elements. That is because VASP's PAW files here are lighter."}, "values": {"host_band_gap_in_HSE06_eV": 2.09, "stable_charges": null, "transition_levels": [{"charges": "+1/0", "above_valence_band_eV": null, "below_conduction_band_eV": null}], "formation_energy_with_fermi_level_at_valence_band_top_eV": {"+1": null, "0": 2.19}, "formation_energy_with_fermi_level_in_mid_gap_eV": 2.19, "growth_for_these_energies": {"favours_the_defect": "most", "chemical_potentials_from_elements_at_0_K_eV": {"Gd": -2.36, "Al": 0.0}, "in_equilibrium_with": ["solid GdAs from the Materials Project"]}, "unpaired_electrons_outside_4f_shells": {"+1": 1, "0": 0}}, "bader_charges": {"method": "Bader's partition of r²SCAN's density in our DFT code, on VASP's structures and spins, in units of e. They are usually much smaller than formal charges.", "by_the_cell's_charge": {"0": {"guest": 1.65, "atom_that_it_replaces": 2.11, "nearest_neighbours": [{"element": "As", "count": 4, "mean_charge": -2.02, "in_the_perfect_crystal": -2.11}]}}}, "second_code": {"method": "Our DFT code repeated the stable states in r²SCAN as single points on VASP's structures and spins, with its own PAW files and its own energies of the elements. It then searched each for a lower electronic state, with the spin free and the atoms held. The structures, the band edges, any change in a larger supercell and any hydrogen-like estimate are taken from the first calculation, so those aren't checked. For a localised carrier only the closed shell at its structure was repeated, since its energy is taken from that.", "formation_energy_from_the_elements_in_mid_gap": {"VASP_eV": -0.2, "dft_eV": -0.16, "difference_as_percent": 16.8}, "search_by_charge": {"0": "It found no state more than 0.05 eV lower."}}}, "HSE06": {"method": {"name": "HSE06 supercell at one k-point, with the atoms relaxed from where r²SCAN left them after a search in PBEsol, and corrected for its size, with r²SCAN's changes of energy in a larger supercell of 128 atoms, with the 4f electrons of Gd held in the core, as many as Gd³⁺ has", "program": "Our DFT code, after the semilocal runs in VASP 6.6.1, with our own scripts for the search, the relaxations and the size correction", "known_error": "As it's run here, against 18 measured levels of s and p elements on a site (13 in Si or Ge), this method was 0.08 eV off on average, or 9% of the gap (36% at worst), and mostly too high, where guessing mid-gap is 32% off. That passed our mark. The tests of the method as it's run here weren't blind: the calculation, and our rules for which values count, were refined after results on those cases had been seen, though nothing was fitted to them. Any level at which the 4f shell of Gd gains or loses an electron is missing, and so is any charge that needs one. It usually binds a localised hole less deeply than the study in r²SCAN does."}, "values": {"host_band_gap_eV": 2.09, "stable_charges": null, "transition_levels": [{"charges": "+1/0", "above_valence_band_eV": null, "below_conduction_band_eV": null}]}}, "DD-RSH-CAM": {"method": {"name": "DD-RSH-CAM supercell at one k-point, with the atoms relaxed from where r²SCAN left them after a search in PBEsol, and corrected for its size, with r²SCAN's changes of energy in a larger supercell of 128 atoms, with the 4f electrons of Gd held in the core, as many as Gd³⁺ has", "program": "Our DFT code, after the semilocal runs in VASP 6.6.1, with our own scripts for the search, the relaxations and the size correction", "known_error": "As it's run here, against 16 measured levels of s and p elements on a site (13 in Si or Ge), this method was 0.10 eV off on average, or 10% of the gap (42% at worst), and mostly too high, where guessing mid-gap is 31% off. That passed our mark. It gave no value for 2 more. The tests of the method as it's run here weren't blind: the calculation, and our rules for which values count, were refined after results on those cases had been seen, though nothing was fitted to them. Any level at which the 4f shell of Gd gains or loses an electron is missing, and so is any charge that needs one. Localised holes have come out over 1 eV too deep, which for Li in MgO is over 150% of the measured depth."}, "values": {"host_band_gap_eV": 2.23, "stable_charges": [2, 0], "transition_levels": [{"charges": "+2/0", "above_valence_band_eV": 0.2, "below_conduction_band_eV": 2.04}]}}}, "formation_energy_from_the_elements_in_mid_gap": {"about": "The guest comes from its element at 0 K, and any atom that it replaces returns to its own, so no compound limits their chemical potentials. The Fermi level is in the middle of HSE06's gap, and each method has its own lowest charge there. The elements have r²SCAN's structures and magnetic orders in each method, but for weak moments and moves worth under 0.05 eV, and any change that r²SCAN found in a larger supercell is added in each. Unless it's noted otherwise, the r²SCAN and rev-vdW-DF2 values are VASP's, shifted by our DFT code's difference from it on single points in r²SCAN. The HSE06 value comes from the same code and supercells as its levels, with no dispersion forces. The rev-vdW-DF2 value comes from single points in VASP on r²SCAN's structures and spins, at each charge within 0.5 eV of the lowest in r²SCAN. HSE06's and rev-vdW-DF2's formation energies haven't been checked against measurements. The 4f electrons of Gd are held in the core, in the metal too, which may move all these values alike by some tenths of an eV.", "r²SCAN": {"program": "VASP, shifted towards our DFT code", "charge": 0, "energy_eV": -0.16}, "HSE06": {"no_value": "It isn't settled in this method."}, "rev-vdW-DF2": {"program": "VASP, shifted towards our DFT code", "charge": 0, "energy_eV": 0.22}, "agreement": {"on_the_sign": "they disagree", "spread_eV": 0.38, "spread_as_percent_of_the_mean_size": 200}}, "explaining_quantities": {"about": "These are for the first supercell, and the charges that came out stable, except those whose energy is only an estimate. Each functional relaxes from the last one's structure, and stops once it's predicted to gain under 8 meV more (16 in r²SCAN, after its first step), so distances may be a few hundredths of an Å off its own minimum, or still the last one's. One k-point can split bonds that should be equal, by as much as 6% for a soft centre in a narrow gap, and so a splitting of that size doesn't show a real distortion. A guest's move off its site may be false too. Orbitals are Kohn–Sham ones at the supercell's one k-point, which misses the band edges, and count from that functional's own valence-band top with no correction for the cell's charge, so they aren't transition levels. The nearest atoms needn't all be bonded.", "host_band_edges_on_r²SCAN's_structure_with_the_mean_potentials_aligned": {"r²SCAN": {"valence_band_top_eV": 0.0, "conduction_band_bottom_eV": 1.81}, "HSE06": {"valence_band_top_eV": -0.24, "conduction_band_bottom_eV": 1.85}}, "host_static_permittivity_in_r²SCAN_principal_values": [10.2, 10.2, 10.2], "r²SCAN": {"moments_and_shares": "within VASP's atomic spheres", "nearest_atoms_of_the_replaced_atom_Å": {"As": [2.46, 2.46, 2.46, 2.46]}, "by_charge": {"+1": {"is_settled": false, "nearest_atoms_Å": {"As": [2.73, 2.73, 2.78, 2.8]}, "guest_off_its_site_Å": 0.59, "largest_move_of_a_host_atom_Å": 0.56, "percent_of_the_trapped_carrier_on_the_guest": 27}, "0": {"is_settled": false, "no_atom_moved_in_this_functional": true, "nearest_atoms_Å": {"As": [2.69, 2.69, 2.72, 2.73]}, "guest_off_its_site_Å": 0.19, "largest_move_of_a_host_atom_Å": 0.34, "the_cell's_moment_μB": 0, "highest_filled_orbital": {"eV": -0.02}, "lowest_empty_orbital": {"eV": 2.28, "percent_on_the_guest": 22}}}}, "HSE06": {"moments_and_shares": "Hirshfeld's and Voronoi's, in our DFT code", "nearest_atoms_of_the_replaced_atom_Å": {"As": [2.46, 2.46, 2.46, 2.46]}, "by_charge": {"+1": {"is_settled": false, "nearest_atoms_Å": {"As": [2.74, 2.74, 2.79, 2.81]}, "guest_off_its_site_Å": 0.63, "largest_move_of_a_host_atom_Å": 0.58, "the_cell's_moment_μB": 1, "moment_on_the_guest_μB": 0.13, "highest_filled_orbital": {"eV": -0.03, "percent_on_the_guest": 7}, "lowest_empty_orbital": {"eV": 0.74, "percent_on_the_guest": 11}}, "0": {"is_settled": false, "nearest_atoms_Å": {"As": [2.71, 2.71, 2.74, 2.76]}, "guest_off_its_site_Å": 0.19, "largest_move_of_a_host_atom_Å": 0.36, "the_cell's_moment_μB": 0, "highest_filled_orbital": {"eV": -0.09, "percent_on_the_guest": 8}, "lowest_empty_orbital": {"eV": 2.58, "percent_on_the_guest": 7}}}}, "DD-RSH-CAM": {"moments_and_shares": "Hirshfeld's and Voronoi's, in our DFT code", "nearest_atoms_of_the_replaced_atom_Å": {"As": [2.46, 2.46, 2.46, 2.46]}, "by_charge": {"+2": {"nearest_atoms_Å": {"As": [2.82, 2.83, 2.9, 2.9, 3.5, 3.5]}, "guest_off_its_site_Å": 1.04, "largest_move_of_a_host_atom_Å": 0.79, "the_cell's_moment_μB": 0, "highest_filled_orbital": {"eV": -0.2, "percent_on_the_guest": 0}, "lowest_empty_orbital": {"eV": 1.27, "percent_on_the_guest": 9}}, "0": {"nearest_atoms_Å": {"As": [2.72, 2.72, 2.76, 2.77]}, "guest_off_its_site_Å": 0.2, "largest_move_of_a_host_atom_Å": 0.37, "the_cell's_moment_μB": 0, "highest_filled_orbital": {"eV": -0.07, "percent_on_the_guest": 9}, "lowest_empty_orbital": {"eV": 2.73, "percent_on_the_guest": 7}}}}}, "structure": {"host": {"relaxed_in": "r²SCAN", "relaxed_by": "our DFT code", "cell": {"a": 5.679}, "sites": [["Al", "4a", 0, 0, 0], ["As", "4c", 0.25, 0.25, 0.25]], "starting_structure": "a measured one from the Crystallography Open Database"}, "defect_in_r²SCAN": {"supercell_vectors_Å": [[-8.518, 0.0, 8.518], [0.0, 8.518, 8.518], [-8.518, 8.518, 0.0]], "the_16_nearest_atoms_from_the_guest_by_charge_Å": {"+1, not settled": [["As", -1.83, -1.05, 1.73], ["As", 1.73, -1.05, -1.83], ["As", 1.38, 1.99, 1.37], ["As", -1.43, 1.94, -1.42], ["Al", -0.06, -2.31, 2.92], ["Al", 2.92, -2.31, -0.06], ["Al", -3.0, -2.3, -0.04], ["Al", -0.03, -2.3, -3.01], ["Al", 2.8, 0.6, 2.8], ["As", 1.34, -3.58, 1.34], ["Al", -2.87, 0.6, -2.87], ["As", -1.44, -3.58, -1.44], ["Al", -2.98, 0.72, 2.88], ["Al", 2.89, 0.72, -2.98], ["Al", -0.04, 3.4, 2.76], ["Al", 2.76, 3.4, -0.05]], "0, not settled": [["As", -1.65, -1.42, 1.59], ["As", 1.6, -1.41, -1.65], ["As", 1.49, 1.73, 1.48], ["As", -1.51, 1.7, -1.51], ["Al", -0.03, -2.7, 2.87], ["Al", 2.88, -2.7, -0.03], ["Al", -2.92, -2.7, -0.03], ["Al", -0.02, -2.7, -2.92], ["Al", 2.84, 0.21, 2.83], ["Al", -2.87, 0.21, -2.87], ["Al", -2.91, 0.21, 2.86], ["Al", 2.86, 0.21, -2.91], ["Al", -0.03, 3.04, 2.82], ["Al", 2.83, 3.04, -0.04], ["Al", -0.01, 3.03, -2.87], ["Al", -2.86, 3.04, -0.02]]}}}, "notes": {"on all the methods": ["Charges from +2 to −2 were calculated, in a supercell of 54 atoms whose images lie 12.0 Å apart. There, at one mean-value k-point, away from Γ, VASP relaxed 39 defect structures with PBEsol, and then, with r²SCAN, the best at each charge that the defect held. A relaxation stops, often at its first step in the second functional, once it is predicted to gain under 4 meV more in the first or 8 meV in the second (16 after its first step), and that gain is counted. One that runs out of steps may have up to 50 meV left. The size correction (after Kumagai and Oba) uses a static permittivity of 10.3. Of the structures in PBEsol, 20 began from random distortions, at charges of +2, +1 and 0. Where PBEsol left other forms near the best there, the lowest few were relaxed in r²SCAN too. Last, four in PBEsol began from the best structure of a nearby charge. That stage found no clearly lower state that is counted.", "An electron that might trap itself beside it wasn't sought.", "Only the nearest neighbours are listed, so longer bonds may be left out.", "Every value leaves out spin–orbit coupling, which in r²SCAN narrows the host's gap by 0.09 eV (5%).", "The host was relaxed with its symmetry kept. On a coarser k-mesh that both codes took, VASP's gap with the supercell's PAW files differs from our DFT code's in HSE06 by +0.011 eV (+0.5%), and in DD-RSH-CAM by +0.055 eV (+2.5%). The conduction-band bottom is set by our DFT code's gap, so depths below it from VASP's cells would change by as much against VASP's own.", "DD-RSH-CAM's share of exact exchange comes from the electronic permittivity in r²SCAN, and wasn't made self-consistent. Fitted to the screening in the random-phase approximation on r²SCAN's bands, its inverse range is 1.19 Å⁻¹.", "The search can still miss a lower structure. In 91 settled defects of a random sample, twelve further random starting structures at each charge that they held lowered the least energy at some Fermi level by over 0.1 eV in 11, in r²SCAN's first supercell. The median of those falls was 0.4 eV (17% of the gap), and the largest 1.9 eV. Counting unstable charges too, 27 of 424 states fell by over 0.1 eV. This record's values include no such further random structures.", "To scale any error here, 0.1 eV is 4.8% of this crystal's gap in HSE06. The tests and other runs of ours that the methods' notes cite mostly used earlier builds of the programs."], "on r²SCAN": ["Aligned by the mean electrostatic potential, HSE06's valence-band top lies 0.24 eV below r²SCAN's, and its conduction-band bottom 0.05 eV above r²SCAN's, whose gap is 1.81 eV with the supercell's settings. Unless it is said below, a deep level stays put while those edges move, so its depth changes by that edge's shift.", "With r²SCAN, VASP also relaxed the states that are stable or nearly so in a larger supercell, of 128 atoms whose images lie 16.1 Å apart, and corrected them likewise. That changed their energies by +0.03 eV at +1, +0.15 eV at +1 with the hole trapped, +0.15 eV at +1 with the hole trapped in another way and −0.08 eV at 0. The results include those changes, while the structures are the first cell's. Any other charge takes the change of the nearest one that was repeated without a trapped carrier. Counting from the valence-band top, the first cell alone gave (+1/0) at 0.27 eV. Not all of that is settled. A still larger cell might move (+1/0) by up to as much again, either way.", "At a charge of 0, it has 4 As at 2.69 to 2.73 Å, where Al had 4 As at 2.46 Å. At a charge of +1 the defect has the localised hole. 27% of its orbital is on one Gd, with 52% in all on three As, up to 6.1 Å away. The Gd's 4 bonds to As, of 2.69 to 2.73 Å, lengthen by between 0.04 and 0.07 Å. The Gd moves 0.31 Å relative to those neighbours.", "The 4f electrons of Gd are held in the core, so any band edge, level or trapping that they would bring is left out.", "These further numbers aren't settled. A state at a charge of +2 isn't counted, since this method can't put a further, loosely held hole on the same footing as the trapped first one. If it is counted, then by r²SCAN's own states, at +2, +1 and 0, without the trapped one, (+2/0) lies 0.10 eV above the valence-band top. The distortion that traps the hole costs 0.36 eV, so that its light would peak at 1.70 eV.", "The charge +1 may not be stable, since r²SCAN's own state with two holes binds each more deeply, so its energy and levels aren't settled.", "These numbers aren't settled, and are only for information. The charges that came out stable are +1 and 0. With the Fermi level at the valence-band top, the formation energy came out at 2.16 eV at a charge of +1. A localised carrier's energy is from an orbital of the distorted cell without it, and moves with its band edge from r²SCAN to HSE06. Counted from the valence-band top, the runs put the level (+1/0) at 0.03 eV.", "In GaN, two holes that spread as far over their neighbours as this one still came out about 0.2 eV too deep, or 6% of its gap, in the larger supercell.", "The chemical potentials rest on energies at 0 K in r²SCAN, by our DFT code, of the elements, the host and any competing phases, each relaxed within its symmetry and searched for lower magnetic states in small cells. Those phases were picked from lists of known and predicted crystals by earlier calculations and learned potentials' estimates, so one may have been missed. Unmeasured cells that seem to be only the host with a little of the guest weren't counted.", "The formation energy depends only on the difference between the two chemical potentials, and other pairs may give the same.", "In our DFT code's runs too the 4f electrons of Gd were held in the core, which can put a potential that is counted from the metal some tenths of an eV off."], "on HSE06": ["Our DFT code then relaxed the perfect cell and four of the defect's structures in HSE06, on the same lattice. The perfect cell's atoms hardly moved. The valence-band top is the perfect cell's highest level, moved by HSE06's step from its k-point to the true top, and the gap of 2.1 eV is HSE06's by our DFT code.", "A carrier is widely spread in the hybrid. In so small a cell such a hole's exchange with itself and the size correction tend to make its level too deep, and it may really be shallow. The levels beside a charge of +1 aren't settled.", "At each structure's end our DFT code searched for a lower electronic state, with the net spin free. The atoms were held in that search, so it can miss a state that is lower only once they have moved. For the states that count it found none more than 0.03 eV lower.", "With r²SCAN, VASP also relaxed the states that are stable or nearly so in a larger supercell, of 128 atoms whose images lie 16.1 Å apart, and corrected them likewise. That changed their energies by +0.15 eV at +1 and −0.08 eV at 0. HSE06 wasn't run in that cell, and its energies at those charges are given the same changes. A still larger cell might move a level by up to as much again, either way. Any other charge takes the change of the nearest one that was repeated without a trapped carrier. Where its own hole is spread and not trapped, that state takes the change of the one without it.", "As the Fermi level rises through the gap, the defect's charge seems to go from +1 to 0. (+1/0) isn't settled, and came out 0.14 eV above the valence-band top and 1.95 eV below the conduction-band bottom. No negative state was found to be stable in the gap.", "Counting from the valence-band top, the study from r²SCAN's energies, in the same gap, has (+1/0) at 0.03 eV. That study's energy at a charge of +1 isn't plain r²SCAN's, whose self-interaction tends to spread a carrier. The trapped hole's energy is taken from its orbital, as calculated in the same structure without that carrier. Not all of that study's levels are settled.", "At a charge of 0, it has 4 As at 2.71 to 2.76 Å, where Al had 4 As at 2.46 Å. At a charge of +1, with one unpaired electron and 70% of the atoms' spin on three As and one Gd, it has 4 As at 2.74 to 2.81 Å, where Al had 4 As at 2.46 Å, and lies 0.6 Å off the site.", "The defect's own relaxation in HSE06 gained 0.02 eV at +2, 0.01 eV at +1 and 0.01 eV at 0. At a charge of +1 a carrier has a wide orbital, which in so small a cell gains up to 0.11 eV too much by exchange with itself, so it may be bound that much less.", "The 4f electrons of Gd are held in the core, so any band edge, level or trapping that they would bring is left out."], "on DD-RSH-CAM": ["Our DFT code then relaxed the perfect cell and four of the defect's structures in DD-RSH-CAM, on the same lattice. The perfect cell's atoms hardly moved. The valence-band top is the perfect cell's highest level, moved by DD-RSH-CAM's step from its k-point to the true top, and the gap of 2.2 eV is DD-RSH-CAM's by our DFT code. DD-RSH-CAM's share of exact exchange falls from 100% at short range to 12% at long range, which is the inverse of the crystal's electronic permittivity, and is half way between at 0.4 Å.", "At each structure's end our DFT code searched for a lower electronic state, with the net spin free. The atoms were held in that search, so it can miss a state that is lower only once they have moved. For the states that count it found none more than 0.03 eV lower.", "With r²SCAN, VASP also relaxed the states that are stable or nearly so in a larger supercell, of 128 atoms whose images lie 16.1 Å apart, and corrected them likewise. That changed their energies by +0.15 eV at +1 and −0.08 eV at 0. DD-RSH-CAM wasn't run in that cell, and its energies at those charges are given the same changes. A still larger cell might move a level by up to as much again, either way. Any other charge takes the change of the nearest one that was repeated without a trapped carrier. Where its own hole is spread and not trapped, that state takes the change of the one without it.", "As the Fermi level rises through the gap, the defect's charge goes from +2 to 0. (+2/0) lies 0.20 eV above the valence-band top and 2.04 eV below the conduction-band bottom. It takes more than one electron at once (negative U), and there the charge +1 lies 0.15 eV higher. No negative state was found to be stable in the gap.", "Counting from the valence-band top, the study from r²SCAN's energies, in HSE06's gap of 2.1 eV, has (+1/0) at 0.03 eV. That puts (+1/0) 2.06 eV below HSE06's conduction-band bottom. That study's energy at a charge of +1 isn't plain r²SCAN's, whose self-interaction tends to spread a carrier. The trapped hole's energy is taken from its orbital, as calculated in the same structure without that carrier. Not all of that study's levels are settled.", "At a charge of 0, it has 4 As at 2.72 to 2.77 Å, where Al had 4 As at 2.46 Å. At a charge of +2, it has 4 As at 2.82 to 2.90 Å, where Al had 4 As at 2.46 Å, and lies 1.0 Å off the site, and 2 As atoms have moved 0.8 Å away from the defect's site.", "The defect's own relaxation in DD-RSH-CAM gained 0.02 eV at +2, 0.01 eV at +1 and 0.01 eV at 0.", "The following capture's numbers are only for information, and aren't settled, since one of its two states isn't counted as stable. At a charge of +2 the defect can capture an electron from the conduction-band bottom, which frees 1.89 eV. The atoms then move, by 6.9 amu^½ Å in mass-weighted distance, and give 0.48 eV to phonons, so the emission peaks at 1.41 eV. Of that relaxation, 0.02 eV is the correction for the cell's size, mostly for the ions' polarisation beyond it. The motion and its forces are only those within the cell. By the forces that set off that motion, the phonons' mean energy is 23 meV, and so the Huang–Rhys factor is 20. That makes the band 0.25 eV wide at half its height in the cold, and 0.38 eV at 300 K. The two states' parabolas cross 1.0 eV up, which is the classical barrier to capture without light. Any error in DD-RSH-CAM's gap passes into these energies. This capture is at the level (+2/+1), 0.35 eV above the valence-band top and 1.89 eV below the conduction-band bottom. That isn't among the levels above, since the state at a charge of +1 misses being stable by 0.15 eV where it comes nearest. In that state, with one unpaired electron and 71% of the atoms' spin on three As and one Gd, it has 4 As at 2.74 to 2.82 Å, where Al had 4 As at 2.46 Å, and lies 0.7 Å off the site.", "The 4f electrons of Gd are held in the core, so any band edge, level or trapping that they would bring is left out. That near the valence-band top, and at so high a charge, (+2/0) may not lie in the gap at all, given the error of the correction for the cell's size.", "This Gd has no valence electron left to give once the defect's charge is 0, so at +2 the further holes are on the host's atoms."]}, "run_times": ["HSE06 single point, with a search for lower states, in our DFT code (54 atoms): 316 s on 8 vCPUs (AMD EPYC).", "HSE06 relaxation, with a search for lower states, in our DFT code, 5 runs (54 atoms): 302 to 848 s each on 8 vCPUs (AMD EPYC, Intel Xeon).", "HSE06 band edges of the host in our DFT code (2 atoms): 8 s on 16 vCPUs (AMD EPYC).", "DD-RSH-CAM single point, with a search for lower states, in our DFT code, 2 runs (54 atoms): 344 to 390 s each on 8 vCPUs (AMD EPYC).", "DD-RSH-CAM relaxation, with a search for lower states, in our DFT code, 5 runs (54 atoms): 156 to 1,277 s each on 8 vCPUs (AMD EPYC, Intel Xeon).", "DD-RSH-CAM band edges of the host in our DFT code (2 atoms): 10 s on 16 vCPUs (AMD EPYC).", "HSE06 single point of a reference in our DFT code, 2 runs (1 to 2 atoms): 11 to 19 s each on 8 vCPUs (AMD EPYC).", "r²SCAN single point, with a search for lower states, in our DFT code, 3 runs (54 atoms): 43 to 85 s each on 8 vCPUs (AMD EPYC, Intel Xeon).", "r²SCAN single point of a reference in our DFT code, 2 runs (1 to 2 atoms): 3 to 4 s each on 8 vCPUs (AMD EPYC)."]}